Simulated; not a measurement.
{"formula": "CdMn7O12", "space_group": "Im-3", "property": "plasma frequency and Fermi velocity", "method": {"name": "r²SCAN+U (U = 1.7 eV on Mn)", "program": "The DFT code and BoltzTraP2 26.3.1", "known_error": "In our tests on 28 metals, its plasma frequencies missed the measured ones by 13% in the median and were mostly too high, most of all in the magnets Fe and FeSn, at 1.7 and 2.6 times the measured."}, "notes": ["BoltzTraP2 interpolated the bands from 159 irreducible k-points. The sums over the Fermi surface are at 300 K, without spin–orbit coupling. The plasma frequency is Drude's, unscreened. All electrons are taken to have one mean free path λ, which isn't calculated. Correlations that make electrons heavier are left out.", "These figures depend on the U, and this method can leave a real Mott insulator metallic.", "These are the figures of the magnetic order that is given, and can change much with that order.", "The remaining notes are on the crystal's structure and ground state.", "r²SCAN+U can choose the wrong magnetic order, or give one to a crystal that really has none."], "caution": "The crystal's structure or ground state is in some doubt; see the notes after the results.", "values": {"plasma_frequency_eV": 2.83, "rms_fermi_velocity_1e5_m_per_s": 5.05, "resistivity_times_mean_free_path_1e-16_ohm_m2": 31.2, "spin_polarisation_of_current_percent": 100}, "structure": {"cell": {"a": 7.386}, "sites": [["Cd", "2a", 0, 0, 0], ["Mn", "6b", 0, 0.5, 0.5], ["Mn", "8c", 0.25, 0.25, 0.25], ["O", "24g", 0, 0.1786, 0.3097]], "relaxed_in": "r²SCAN+U (U = 1.7 eV on Mn)", "starting_structure": "a calculated one from the Materials Project"}, "ground_state": {"method": "r²SCAN+U", "program": "dft", "energy_above_hull_meV_per_atom": 30, "magnetic_order": "ferromagnetic", "kind_of_order_is_decided_in_this_method": false}, "notes_on_the_results": {"notes": ["The mean plasma frequency is 2.83 eV for the majority spin and 0.00 eV for the minority spin, which add in squares. In these sums the two spins have 0.12 and 0.00 states per eV and atom. With one relaxation time, the current's spin polarisation is 100%, in favour of the majority spin.", "The remaining notes are on the crystal's structure and ground state.", "The crystal's relaxation began in space group R-3 with 20 atoms in the primitive cell, and ended within 0.03 Å of the higher symmetry of space group Im-3.", "The Mn ions lie on a symmetry axis and, by a rough count from the net moment, may have their d level partly filled, and no run started from a Jahn–Teller distortion that alternates from ion to ion. So r²SCAN+U could have missed a gap that needs such a distortion, or an order of the orbitals or charges.", "The ground state's Fermi level lies about 1.0 eV above a gap of about 0.4 eV, with 3 electrons between them for every 20 atoms.", "The crystal comes out as a metal with its U, which suits insulators: a U favours moments, and an order of charges or orbitals that would open a gap can be missed."]}, "run_times": {"this_property": ["r²SCAN+U single point with band energies, 5 runs (20 atoms, 8×8×8 k-mesh, spin-polarised): from 16 s (bands at 35 k-points) to 56 s (bands at 320 k-points) on 16 vCPUs (AMD EPYC), summing to 2.7 min.", "BoltzTraP2, band interpolation and Boltzmann transport, 3 runs (20 atoms, 5 bands): from 3 s (76 irreducible k-points) to 4 s (35 irreducible k-points) on 4 vCPUs (AMD EPYC), summing to 10 s.", "Together these used 44 vCPU-minutes."]}}